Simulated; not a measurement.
{"material": "amorphous SiO₂/largely crystalline HfO₂ with an oxide layer of W, at 3.6×10¹⁴ cations/cm²", "family": "thinner and thicker dipole layers between amorphous silica and largely crystalline hafnia", "design": {"dopant": "W", "codopant": null, "share": 50, "cations": 4}, "added_cations_1e14_per_cm2": {"W": 3.63}, "method": "Learned potentials made this structure. NEP89 quenched the two films, and PET-MAD relaxed them, and then, with every mass set to 25 u, melted the middle of the stack at 5000 K, held it at 3200 K for 4.5 ps, cooled it to 1400 K in 9 ps and then to 100 K, and relaxed it. r²SCAN at 500 eV (PAW, Γ point, dipole correction) then relaxed it for up to 12 steps, towards 0.12 eV/Å. Atoms tagged 0 stayed where the potentials put them, and those tagged 2 moved as one body. The undoped stacks' and crystalline oxides' values were calculated beforehand in the DFT code, with the same PAW files. A threshold shift is the vacuum step of a blank, which is the same stack with a layer of HfO₂, less this stack's. The blank's layer has as many cations as this one. What HSE06 adds to the blank is taken from a blank with eight. No cell was tested for whether bonds still join the silica to the hafnia.", "check_against_measurements": "At this dose the method failed its check. With La, Al and Y, mean shifts from the blank were 0.165 V off, where predicting no shift gives 0.166, though the three came out in the measured order. From the stack with no layer, which wasn't the check's zero, they were 0.05 V off. The measured values were interpolated or scaled from other doses, and the other elements and quantities are unchecked at this one. No measured shift was compared for W.", "limits": "There is no silicon channel, gate metal or fixed charge, and the layer was put at the interface by hand. The potentials have no explicit long-range electrostatics. PET-MAD's energies favour large dipoles more than r²SCAN's do, so it probably exaggerates differences between layers. The slab's free faces can set its gap. The melt's height is fixed by an assumed volume for each oxide, which the added thickness mostly repeats.", "note": "This is one small glass. Its step scatters from glass to glass by 0.6 to 1.2 V, depending on the layer, so only the mean of many is a prediction. A state's shares are as the DFT code divides it among the atoms, and another division would give other shares.", "zero_of_the_shifts": "The blank only adds HfO₂ to HfO₂, which should shift nothing, yet its vacuum step lies 0.21 ± 0.05 V from that of the stack with no layer, for an unknown cause. So the zero of these shifts is unsure by about that much, and those from the blank were mostly more negative than the measured ones. This layer's mean shift is negative from the blank and positive from the stack with no layer, so the calculation doesn't show which way it moves a threshold.", "threshold_shift_of_all_cells_V": {"mean": -0.189, "standard_error": 0.075, "cells": 126, "mean_from_the_stack_with_no_layer": 0.023}, "r2SCAN": {"vacuum_step_hafnia_less_silica_eV": -1.38, "slab_gap_eV": 3.277, "highest_filled_state_shares": {"O": 0.97, "Si": 0.0, "Hf": 0.03, "W": 0.0}, "lowest_empty_state_shares": {"O": 0.39, "Si": 0.0, "Hf": 0.09, "W": 0.52}, "threshold_shift_V": -0.503, "largest_force_left_eV_per_angstrom": 0.066, "dopants": {"W": {"effective_coordination_number": 4.45, "oxygen_bond_angstrom": 1.821, "share_of_its_oxygens_on_Si": 0.17, "share_of_its_oxygens_on_Hf": 0.72}}, "Si_O_Si_bridges": 46, "oxygens_on_one_Si": 4, "O_O_bonds": 0}, "structure_from_the_learned_potentials": {"cell_angstrom": [10.5, 10.5, 29.0], "elements": "O O Si O O O O Si O O O Si O O O Si O Si Si O O O O O O O Si O Si Si O O O Si O O Si O Si O Si O O O O Si O O Si O Si O O O O Si O O Si O O Si Si O O Si Si O Si Si O O O Hf O Hf O Hf Hf Hf Hf Hf O O O O O Hf O O O O O O O Hf O Hf O Hf O Hf O O Hf O Hf O Hf O O O Hf O O O O Hf O O O O O Hf O Hf Hf O O O Hf O Hf O O O O Hf O Hf O O O O O O O W O O O O O O O W O W W O", "tags": "0111011001111001111101001101100101010000011001100000110001111011000011011112221212222212111212112221222111221211112221221212112112111111222221211111111111111111", "positions_angstrom": [[8.967, 6.445, 8.411], [9.121, 0.411, 12.557], [1.008, 3.245, 12.04], [4.915, 6.815, 9.956], [9.405, 0.626, 8.298], [7.533, 5.114, 12.214], [9.19, 4.846, 10.449], [9.169, 3.607, 6.542], [5.308, 5.463, 5.584], [4.312, 3.656, 14.113], [8.368, 7.272, 13.235], [7.448, 6.762, 11.989], [3.398, 7.956, 11.874], [7.286, 8.563, 8.175], [1.901, 3.538, 7.824], [0.23, 0.36, 12.092], [8.072, 0.039, 10.298], [1.992, 4.313, 9.223], [9.509, 10.299, 9.611], [2.666, 9.474, 9.852], [4.008, 9.13, 7.664], [3.58, 4.706, 9.385], [6.119, 5.39, 8.016], [0.86, 5.498, 9.085], [3.775, 0.158, 11.766], [6.37, 6.329, 14.792], [3.455, 10.267, 8.66], [8.131, 2.591, 11.434], [2.762, 9.412, 11.474], [6.698, 5.622, 6.464], [3.082, 10.198, 5.502], [0.182, 0.436, 10.476], [2.336, 0.606, 7.836], [7.913, 6.738, 14.702], [7.866, 4.524, 6.117], [0.949, 1.716, 12.557], [9.377, 0.523, 6.671], [7.292, 7.122, 6.109], [1.704, 3.716, 6.222], [3.676, 7.601, 5.369], [1.979, 0.696, 6.241], [1.341, 9.646, 12.295], [5.946, 7.303, 12.244], [3.804, 6.419, 7.548], [4.608, 0.813, 9.182], [3.878, 3.868, 12.531], [6.231, 0.903, 11.652], [8.884, 2.026, 6.218], [8.414, 7.812, 9.086], [9.402, 3.874, 8.128], [4.685, 5.792, 8.74], [0.396, 0.261, 6.093], [1.403, 3.396, 10.454], [2.267, 3.891, 12.785], [2.661, 4.949, 5.659], [9.754, 5.168, 9.032], [0.123, 4.007, 5.86], [10.103, 3.92, 12.552], [7.863, 0.991, 11.579], [4.25, 5.36, 12.055], [7.891, 7.37, 10.566], [7.172, 8.71, 6.541], [8.69, 4.069, 11.735], [4.359, 2.702, 11.466], [8.358, 9.813, 6.172], [4.127, 9.036, 6.048], [3.829, 6.07, 5.966], [2.122, 2.226, 5.665], [4.563, 6.866, 11.55], [4.768, 1.166, 10.958], [5.762, 9.239, 5.875], [9.718, 8.738, 9.306], [10.055, 10.205, 15.342], [5.594, 5.404, 19.409], [1.849, 1.959, 15.421], [3.836, 9.444, 22.097], [0.335, 5.563, 23.577], [2.083, 1.608, 23.2], [2.294, 6.423, 19.724], [7.332, 4.2, 22.107], [5.586, 8.453, 19.385], [2.085, 6.86, 23.205], [9.074, 5.611, 21.625], [7.336, 8.008, 23.631], [9.072, 0.36, 21.614], [0.334, 8.006, 23.627], [3.993, 9.744, 19.869], [0.334, 4.197, 22.102], [4.391, 1.443, 15.452], [3.102, 10.033, 16.962], [3.996, 2.131, 19.744], [5.587, 8.33, 21.816], [4.258, 7.034, 19.828], [2.083, 5.61, 21.621], [1.917, 5.171, 18.206], [1.754, 6.527, 16.67], [7.332, 2.755, 23.629], [7.334, 9.446, 22.097], [9.081, 3.084, 21.813], [9.094, 6.744, 19.625], [9.083, 8.33, 21.813], [0.333, 9.445, 22.098], [7.328, 0.313, 23.571], [0.434, 3.613, 19.956], [5.151, 7.224, 16.058], [0.312, 9.869, 20.007], [9.08, 1.61, 23.199], [5.582, 3.084, 21.815], [2.022, 9.914, 18.891], [5.585, 5.612, 21.623], [0.097, 7.503, 16.253], [3.274, 7.087, 15.631], [8.937, 3.382, 19.194], [2.061, 4.667, 15.56], [3.836, 0.31, 23.57], [2.086, 3.081, 21.81], [0.334, 2.754, 23.622], [8.954, 0.026, 19.23], [5.581, 0.361, 21.611], [3.834, 8.005, 23.627], [9.753, 1.741, 18.273], [2.084, 8.331, 21.813], [7.197, 4.258, 20.003], [5.586, 6.859, 23.21], [5.637, 0.677, 17.787], [0.382, 1.192, 16.643], [5.582, 1.606, 23.2], [0.445, 6.955, 20.166], [3.7, 4.593, 19.982], [0.326, 0.313, 23.57], [5.679, 1.187, 19.707], [8.339, 10.313, 17.271], [2.379, 3.175, 19.118], [7.112, 9.718, 19.967], [3.558, 3.295, 17.234], [7.638, 1.714, 19.66], [7.331, 5.564, 23.587], [9.083, 6.861, 23.209], [3.831, 2.753, 23.629], [3.834, 4.197, 22.104], [2.081, 0.358, 21.617], [9.275, 5.235, 18.469], [3.834, 5.563, 23.579], [5.444, 8.642, 17.475], [9.123, 8.381, 18.452], [9.778, 2.656, 15.657], [6.951, 6.957, 19.649], [4.704, 10.45, 16.362], [7.69, 3.443, 17.338], [5.206, 9.252, 15.12], [2.162, 7.872, 18.256], [1.806, 1.411, 18.256], [8.088, 8.003, 15.715], [7.212, 3.015, 14.573], [0.482, 9.867, 17.515], [3.116, 3.221, 15.525], [5.351, 5.848, 17.514], [8.316, 3.672, 15.696], [9.439, 8.988, 16.553], [8.768, 5.428, 15.21]]}, "structure_after_r2SCAN": {"cell_angstrom": [10.5, 10.5, 29.0], "elements": "O O Si O O O O Si O O O Si O O O Si O Si Si O O O O O O O Si O Si Si O O O Si O O Si O Si O Si O O O O Si O O Si O Si O O O O Si O O Si O O Si Si O O Si Si O Si Si O O O Hf O Hf O Hf Hf Hf Hf Hf O O O O O Hf O O O O O O O Hf O Hf O Hf O Hf O O Hf O Hf O Hf O O O Hf O O O O Hf O O O O O Hf O Hf Hf O O O Hf O Hf O O O O Hf O Hf O O O O O O O W O O O O O O O W O W W O", "tags": "0111011001111001111101001101100101010000011001100000110001111011000011011112221212222212111212112221222111221211112221221212112112111111222221211111111111111111", "positions_angstrom": [[8.967, 6.445, 8.411], [9.192, 0.394, 12.586], [1.151, 3.25, 12.08], [4.967, 6.839, 9.936], [9.405, 0.626, 8.298], [7.694, 5.151, 12.313], [9.22, 4.802, 10.453], [9.169, 3.607, 6.542], [5.308, 5.463, 5.584], [4.764, 3.718, 13.904], [8.665, 7.391, 13.065], [7.571, 6.777, 12.017], [3.526, 8.014, 11.886], [7.286, 8.563, 8.175], [1.901, 3.538, 7.824], [0.294, 0.362, 12.1], [8.126, 0.07, 10.331], [2.003, 4.322, 9.221], [9.544, 10.308, 9.617], [2.698, 9.479, 9.866], [4.008, 9.13, 7.664], [3.587, 4.72, 9.374], [6.119, 5.39, 8.016], [0.86, 5.498, 9.085], [3.83, 0.205, 11.759], [7.075, 6.5, 14.924], [3.455, 10.267, 8.66], [8.235, 2.601, 11.543], [2.834, 9.441, 11.483], [6.698, 5.622, 6.464], [3.082, 10.198, 5.502], [0.224, 0.44, 10.481], [2.336, 0.606, 7.836], [8.575, 6.949, 14.625], [7.866, 4.524, 6.117], [1.016, 1.719, 12.561], [9.377, 0.523, 6.671], [7.292, 7.122, 6.109], [1.704, 3.716, 6.222], [3.676, 7.601, 5.369], [1.979, 0.696, 6.241], [1.411, 9.653, 12.299], [6.047, 7.257, 12.311], [3.804, 6.419, 7.548], [4.608, 0.813, 9.182], [4.04, 3.885, 12.436], [6.29, 0.932, 11.649], [8.884, 2.026, 6.218], [8.414, 7.812, 9.086], [9.402, 3.874, 8.128], [4.685, 5.792, 8.74], [0.396, 0.261, 6.093], [1.492, 3.419, 10.488], [2.459, 3.807, 12.834], [2.661, 4.949, 5.659], [9.754, 5.168, 9.032], [0.123, 4.007, 5.86], [10.265, 3.982, 12.573], [7.931, 1.006, 11.625], [4.272, 5.401, 11.969], [7.874, 7.35, 10.544], [7.172, 8.71, 6.541], [8.815, 4.081, 11.806], [4.461, 2.736, 11.341], [8.358, 9.813, 6.172], [4.127, 9.036, 6.048], [3.829, 6.07, 5.966], [2.122, 2.226, 5.665], [4.667, 6.904, 11.54], [4.835, 1.175, 10.921], [5.762, 9.239, 5.875], [9.715, 8.74, 9.318], [10.84, 10.418, 15.337], [6.397, 5.629, 19.459], [2.609, 2.104, 15.432], [4.651, 9.694, 22.127], [1.15, 5.813, 23.607], [2.898, 1.858, 23.23], [3.109, 6.649, 19.744], [8.147, 4.45, 22.137], [6.392, 8.673, 19.422], [2.9, 7.11, 23.235], [9.89, 5.86, 21.656], [8.152, 8.258, 23.662], [9.887, 0.61, 21.644], [1.149, 8.256, 23.658], [4.813, 9.999, 19.89], [1.149, 4.447, 22.132], [5.193, 1.691, 15.465], [3.909, 10.284, 16.988], [4.826, 2.373, 19.729], [6.402, 8.58, 21.846], [5.06, 7.276, 19.901], [2.898, 5.859, 21.652], [2.728, 5.39, 18.234], [2.512, 6.717, 16.693], [8.147, 3.005, 23.66], [8.149, 9.696, 22.127], [9.896, 3.334, 21.844], [9.903, 6.978, 19.655], [9.898, 8.58, 21.843], [1.148, 9.695, 22.129], [8.144, 0.563, 23.602], [1.243, 3.822, 19.969], [5.87, 7.479, 16.12], [1.116, 10.102, 20.03], [9.895, 1.86, 23.23], [6.397, 3.334, 21.846], [2.814, 10.133, 18.884], [6.4, 5.862, 21.654], [0.876, 7.724, 16.282], [4.01, 7.286, 15.65], [9.752, 3.61, 19.204], [2.776, 4.839, 15.578], [4.651, 0.56, 23.6], [2.901, 3.331, 21.841], [1.149, 3.003, 23.653], [9.761, 0.236, 19.226], [6.396, 0.611, 21.642], [4.65, 8.255, 23.658], [10.52, 1.96, 18.266], [2.899, 8.58, 21.843], [8.014, 4.489, 20.024], [6.401, 7.109, 23.24], [6.47, 0.924, 17.783], [1.139, 1.399, 16.664], [6.397, 1.856, 23.23], [1.256, 7.19, 20.192], [4.503, 4.826, 20.011], [1.141, 0.563, 23.6], [6.493, 1.402, 19.718], [9.106, 10.501, 17.27], [3.201, 3.399, 19.108], [7.923, 9.949, 19.989], [4.337, 3.509, 17.216], [8.447, 1.94, 19.67], [8.146, 5.813, 23.618], [9.898, 7.111, 23.239], [4.646, 3.003, 23.66], [4.649, 4.447, 22.134], [2.896, 0.608, 21.647], [10.1, 5.472, 18.504], [4.649, 5.813, 23.609], [6.205, 8.894, 17.521], [9.906, 8.577, 18.431], [10.624, 2.935, 15.665], [7.752, 7.183, 19.682], [5.514, 10.703, 16.382], [8.541, 3.738, 17.307], [6.005, 9.476, 15.156], [2.959, 8.09, 18.275], [2.571, 1.642, 18.27], [8.912, 8.251, 15.546], [8.017, 3.196, 14.596], [1.235, 10.09, 17.546], [3.828, 3.388, 15.516], [6.088, 6.132, 17.594], [9.141, 3.926, 15.652], [10.2, 9.191, 16.526], [9.521, 5.682, 15.074]]}, "run_times": ["melt and quench of 2 cells with the learned potential PET-MAD, 64 runs (160 atoms): 2,167 to 4,503 s each on 4 vCPUs (AMD EPYC, Intel Xeon).", "r²SCAN relaxation, 128 runs (160 atoms): 120 to 863 s each on 16 vCPUs (AMD EPYC, Intel Xeon).", "HSE06 single point, 4 runs (160 atoms): 440 to 1,287 s each on 16 vCPUs (AMD EPYC, Intel Xeon)."]}